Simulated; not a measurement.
{"formula": "RbNaLiBi", "space_group": "R3m", "property": "orbital make-up of the electronic states", "method": {"name": "r²SCAN+rVV10, with Löwdin's projections of the states", "program": "our DFT code", "known_error": "In our tests on 61 crystals, our DFT code and VASP agreed within 0.05 eV on a centre and 1 point on a share nine times in ten, but another choice of orbitals often changes a share by 10 to 60% of itself, and typically moves a centre by 0.1 eV, or by 0.3 for an early metal's d and 0.7 for a metal's p."}, "notes": ["Our DFT code projects the states on free atoms' orbitals, made orthogonal by Löwdin's method, and our own script averages over energy, so counts and shares are approximate.", "A shell's centre is the mean energy of the middle 80% of its filled states, over all its element's atoms, and its marks are the means around their 10% and 90% points. Its count includes its share of the bonds, so a formally empty shell has one too.", "Energies are from the valence-band top, and states are counted down to −17 eV. A shell may have gaps between its marks, so its centre is a mean and needn't be a level. Weight in a distant band can pull a mark far out, and the centre too.", "The shares of the highest filled and the lowest empty state are means over any states that are degenerate with them. Those within 0.3 eV can differ, since a flatter band nearby can outweigh that state.", "These states are calculated without spin–orbit coupling, which would split Bi 6p and Rb 4p, and could mix or swap the make-up of the band edges.", "The remaining notes are on the crystal's structure and ground state.", "Without spin–orbit coupling, the gap in r²SCAN+rVV10 of a compound of Pb, Bi or Po can be far wider than the real one, as it is in PbTe and Bi₂Te₃."], "caution": "Some of these results are doubtful; see the notes after them.", "values": {"filled_shells": {"Rb 4p": {"electrons_per_atom": 6.0, "centre_eV": -12.28, "lower_mark_eV": -12.3, "upper_mark_eV": -12.2}, "Bi 6s": {"electrons_per_atom": 1.8, "centre_eV": -9.59, "lower_mark_eV": -9.7, "upper_mark_eV": -9.4}, "Bi 6p": {"electrons_per_atom": 4.7, "centre_eV": -0.98, "lower_mark_eV": -1.9, "upper_mark_eV": -0.4}}, "shares_within_0.3_eV_of_the_valence_band_top_percent": {"Bi 6p": 94, "the rest": 5}, "shares_within_0.3_eV_of_the_conduction_band_bottom_percent": {"Bi 6p": 18, "Bi 6s": 13, "the rest": 69}, "shares_of_the_highest_filled_state_percent": {"Bi 6p": 96, "the rest": 4}, "shares_of_the_lowest_empty_state_percent": {"Bi 6s": 17, "Bi 6p": 1, "the rest": 82}}, "structure": {"cell": {"a": 5.139, "c": 19.258}, "sites": [["Rb", "3a", 0, 0, 0], ["Na", "3a", 0, 0, 0.1849], ["Li", "3a", 0, 0, 0.4663], ["Bi", "3a", 0, 0, 0.7968]], "relaxed_in": "r²SCAN+rVV10", "starting_structure": "a calculated one from the Alexandria database"}, "ground_state": {"method": "r²SCAN+rVV10", "program": "our DFT code", "energy_above_hull_meV_per_atom": 56, "magnetic_order": "none"}, "notes_on_the_results": {"notes": ["The highest energy at which Rb 4p holds most of the states is −12.20 eV, and the next band begins 2.40 eV above that.", "The rest of the states lies in shells that aren't named, such as most elements' outer s, or in no orbital, as between the atoms. At the conduction-band bottom it is so large that the named shells are a poor description. Most metals' empty p shells aren't projected on, so their neighbours' counts and shares take in part of that weight."]}, "run_times": {"this_property": ["Our DFT code, r²SCAN+rVV10 single point with density of states (4 atoms, 8×8×8 k-mesh, 13×13×13 k-mesh for the density of states): 22 s on 16 vCPUs (Intel Xeon)."]}}